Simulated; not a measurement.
{"formula": "AlAm3S6", "space_group": "Cmc2_1", "property": "plasma frequency and Fermi velocity", "method": {"name": "r²SCAN", "program": "The DFT code and BoltzTraP2 26.3.1", "known_error": "In our tests on 28 metals, its plasma frequencies missed the measured ones by 13% in the median and were mostly too high, most of all in the magnets Fe and FeSn, at 1.7 and 2.6 times the measured."}, "notes": ["BoltzTraP2 interpolated the bands from 200 irreducible k-points. The sums over the Fermi surface are at 300 K, without spin–orbit coupling. The plasma frequency is Drude's, unscreened. All electrons are taken to have one mean free path λ, which isn't calculated. Correlations that make electrons heavier are left out.", "In reality an actinide's 5f bands are much changed by spin–orbit coupling and by correlation, which are left out, so these figures are only a rough guide wherever those bands reach the Fermi level.", "These are the figures of the magnetic order that is given, and can change much with that order.", "The remaining notes are on the crystal's structure and ground state.", "Nearly all the compounds of Am from which the hull is built are copies of like elements' compounds, so a missing competing phase is likelier than usual.", "A partly filled 5f shell has several states in r²SCAN, and a calculation can end in one that is up to 0.1 eV per atom above the lowest, with another gap and another ranking of the magnetic orders. In our tests against measurement, r²SCAN bound trivalent americium too weakly, by about 0.8 eV for each Am atom, and tetravalent by 0.4. So it can make americium divalent where it really isn't.", "The ground state's moments on americium are the spins alone, without the orbital moments that spin–orbit coupling brings. In trivalent americium, the usual kind, the orbital moment cancels the spin, so americium may really have no moment.", "r²SCAN puts the filled 5f levels of americium too high and the empty ones too low, which can close a gap, and then makes its magnetic order unreliable.", "r²SCAN can give a metal moments that are too large, or that the real one lacks, and can choose the wrong order."], "values": {"plasma_frequency_eV": 0.43, "rms_fermi_velocity_1e5_m_per_s": 0.79, "resistivity_times_mean_free_path_1e-16_ohm_m2": 262, "lowest_plasma_frequency_eV": 0.32, "highest_plasma_frequency_eV": 0.59, "resistivity_times_mean_free_path_along_best_axis_1e-16_ohm_m2": 171, "resistivity_times_mean_free_path_along_worst_axis_1e-16_ohm_m2": 381, "spin_polarisation_of_current_percent": 100}, "structure": {"cell": {"a": 10.841, "b": 13.63, "c": 6.537}, "sites": [["Al", "4a", 0, 0.1962, 0], ["Am", "4a", 0, 0.393, 0.3889], ["Am", "8b", 0.1847, 0.1019, 0.4475], ["S", "4a", 0, 0.0419, 0.1297], ["S", "4a", 0, 0.2146, 0.658], ["S", "8b", 0.1611, 0.264, 0.1642], ["S", "8b", 0.16, 0.4788, 0.6691]], "relaxed_in": "r²SCAN", "starting_structure": "a guess, made by putting other elements into another crystal's structure, with its cell estimated from like compounds, by learned potentials and a fit to DFT's volumes"}, "ground_state": {"method": "r²SCAN", "program": "dft", "energy_above_hull_meV_per_atom": 0, "magnetic_order": "ferromagnetic"}, "notes_on_the_results": {"notes": ["The plasma frequency is 0.59 eV along a, 0.33 along b and 0.32 along c, with a root mean square of 0.43.", "The resistivity times λ is 171 × 10⁻¹⁶ Ω m² along a, 335 along c and 381 along b, with a harmonic mean of 262.", "The mean plasma frequency is 0.43 eV for the majority spin and 0.00 eV for the minority spin, which add in squares. In these sums the two spins have 0.28 and 0.00 states per eV and atom. With one relaxation time, the current's spin polarisation is 100%, in favour of the majority spin.", "The remaining notes are on the crystal's structure and ground state.", "Spin–orbit coupling takes the ground state's density of states at the Fermi level from 0.40 to 0.51 per eV per atom."]}, "run_times": {"this_property": ["r²SCAN single point with band energies, 7 runs (20 atoms, 192 k-points, spin-polarised): from 90 s (bands at 39 k-points) to 11 min (bands at 160 k-points) on 16 vCPUs, summing to 57 min.", "BoltzTraP2, band interpolation and Boltzmann transport, 3 runs (20 atoms, 12 bands): from 4 s (88 irreducible k-points) to 5 s (200 irreducible k-points) on 4 vCPUs (AMD EPYC), summing to 14 s.", "Together these used 15 vCPU-hours."]}}